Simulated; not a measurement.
{"formula": "NbFeNiAl", "space_group": "F-43m", "property": "plasma frequency and Fermi velocity", "method": {"name": "r²SCAN", "program": "The DFT code and BoltzTraP2 26.3.1", "known_error": "In our tests on 28 metals, its plasma frequencies missed the measured ones by 13% in the median and were mostly too high, most of all in the magnets Fe and FeSn, at 1.7 and 2.6 times the measured."}, "notes": ["BoltzTraP2 interpolated the bands from 145 irreducible k-points. The sums over the Fermi surface are at 300 K, without spin–orbit coupling. The plasma frequency is Drude's, unscreened. All electrons are taken to have one mean free path λ, which isn't calculated. Correlations that make electrons heavier are left out.", "These are the figures of the magnetic order that is given, and can change much with that order.", "The remaining notes are on the crystal's structure and ground state.", "r²SCAN puts the magnetic metals Cr, Fe and Co too low in energy beside many of their compounds, so one that has been made can seem unstable, most of all where that element is among its competing phases.", "r²SCAN can give a metal moments that are too large, or that the real one lacks, and can choose the wrong order."], "caution": "The crystal's structure or ground state is in some doubt; see the notes after the results.", "values": {"plasma_frequency_eV": 1.73, "rms_fermi_velocity_1e5_m_per_s": 2.87, "resistivity_times_mean_free_path_1e-16_ohm_m2": 49.0, "spin_polarisation_of_current_percent": 100}, "structure": {"cell": {"a": 5.962}, "sites": [["Nb", "4a", 0, 0, 0], ["Fe", "4c", 0.25, 0.25, 0.25], ["Ni", "4d", 0.75, 0.75, 0.75], ["Al", "4b", 0.5, 0.5, 0.5]], "relaxed_in": "r²SCAN", "starting_structure": "a calculated one from the Open Quantum Materials Database"}, "ground_state": {"method": "r²SCAN", "program": "dft", "energy_above_hull_meV_per_atom": 39, "magnetic_order": "ferromagnetic", "kind_of_order_is_decided_in_this_method": false}, "notes_on_the_results": {"notes": ["The mean plasma frequency is 1.73 eV for the majority spin and 0.01 eV for the minority spin, which add in squares. In these sums the two spins have 0.18 and 0.00 states per eV and atom. With one relaxation time, the current's spin polarisation is 100%, in favour of the majority spin.", "The remaining notes are on the crystal's structure and ground state.", "The magnetic order is undecided, since the lowest states are too close to rank with confidence."]}, "run_times": {"this_property": ["r²SCAN single point with band energies, 3 runs (4 atoms, 16×16×16 k-mesh, spin-polarised): from 13 s (bands at 56 k-points) to 38 s (bands at 320 k-points) on 4 vCPUs, summing to 65 s.", "BoltzTraP2, band interpolation and Boltzmann transport, 2 runs (4 atoms, 9 bands): 4 s (56 irreducible k-points) and 5 s (145 irreducible k-points) on 4 vCPUs (AMD EPYC).", "Together these used 4.9 vCPU-minutes."]}}